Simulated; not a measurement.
{"formula": "Y3In2Al", "space_group": "Cmmm", "property": "optical response and colour of a metal", "method": {"name": "r²SCAN", "program": "dft", "known_error": "In our tests on 21 metals, its reflectance near 633 nm missed the measured one by 4 percentage points in the median, but by 19 to 28 in copper, TiN and AuAl₂, and in an earlier test by 38 in VN."}, "notes": ["The spectrum is that of independent particles, without local fields or spin–orbit coupling. The free electrons' damping isn't calculated, but taken as 0.1 eV. The transitions between bands are smeared by 0.1 eV, and their lifetimes, which would smooth peaks and dips, are left out.", "A reflectance is a flat surface's at normal incidence, and the colour is that of its mirror reflection in daylight. They and ε are means over polarisations. The film is free-standing and has that mean ε, and the sunlight is AM1.5G. The sphere is far smaller than the wavelength, and a value for a range is a mean over photon energy.", "The lowest plasmon is taken as the first energy at which ε₁ rises through zero with an ε₂ under 2, or under 5 if that zero is sharp. The strongest peak of energy loss can lie far higher. Over 8 eV ε₁ often grazes zero, so the plasmon can be many eV wide, and another zero could have counted. Its energy hasn't been tested against measurement."], "structure": {"cell": {"a": 5.269, "b": 15.778, "c": 3.677}, "sites": [["Y", "2a", 0, 0, 0], ["Y", "4i", 0, 0.3387, 0], ["In", "4j", 0, 0.1694, 0.5], ["Al", "2c", 0.5, 0, 0.5]], "relaxed_in": "r²SCAN", "starting_structure": "a calculated one from the Alexandria database"}, "values": {"unscreened_plasma_energy_of_free_electrons_eV": 3.64, "least_unscreened_plasma_energy_over_polarisations_eV": 3.4, "polarisation_of_plasmon_and_onset": "none, as they are those of the mean ε", "lowest_plasmon_eV": 12.74, "interband_onset_eV": null, "reflectance_percent": {"450 nm": 63, "550 nm": 60, "633 nm": 61, "650 nm": 61}, "permittivity_at_633_nm": {"ε1": -3.8, "ε2": 27}, "interband_ε2": {"0.5 eV": 9.2, "0.75 eV": 14, "1 eV": 29, "1.25 eV": 43, "1.5 eV": 37, "2 eV": 26, "3 eV": 12, "5 eV": 5.1}, "plasmonic_quality_−ε1/ε2_at_633_nm": 0.14, "colour_CIELAB": {"L*": 82, "a*": 1, "b*": -2, "C*": 2}, "sunlight_absorbed_by_an_opaque_piece_percent": 40, "daylight_through_a_10_nm_film_percent": 18, "width_of_hyperbolic_range_eV": 0.0, "absorption_of_a_small_sphere_in_water_um2_per_um3": {"400 to 700 nm": 13, "700 to 1350 nm": 3.3}, "mean_interband_ε2_from_800_to_2500_nm": 28}, "ground_state": {"method": "r²SCAN", "program": "dft", "energy_above_hull_meV_per_atom": 61, "magnetic_order": "none"}, "notes_on_the_results": {"notes": ["The free electrons' plasma energy is 3.64 eV (3.7 along a, 3.4 along b and 3.7 along c). The mean ε₁ first rises through zero at 0.59 eV, but with an ε₂ of 17 that is too damped to count as a plasmon. The lowest zero that is sharp, or has little loss, is the plasmon at 12.74 eV.", "Up to 8 eV, the mean ε₂ of the transitions between bands has local peaks of 44 at 1.2 eV and 7.9 at 6.2 eV. It is already over 1 at 0.3 eV, the lowest energy that is looked at, so no onset is given. A clear window, in which it stays under 1 just above the plasmon, is looked for only where the plasmon lies under 5 eV.", "The absorption of a small sphere of it in water has no strong, clear peak between 0.5 and 5 eV, but rises to 98 μm² per μm³ by 5 eV. The sphere's plasmon needs ε₁ near −3.5 and a small ε₂.", "From 5.90 eV to 6.06 eV, ε₁ is negative for one polarisation and positive for another, and that is the widest of several such stretches. But to count as hyperbolic it has to be larger in size than ε₂ in both, and no such range is 0.05 eV wide. Within that stretch it comes nearest at 6.00 eV, where ε is −0.11 + 6.2i along a, 0.25 + 6.4i along b and −0.93 + 6.4i along c."]}, "run_times": {"this_property": ["r²SCAN single point with independent-particle optics (6 atoms, 384 k-points, 192-point k-mesh for the optics, 90 bands, k·p interpolation between the k-points): 98 s on 4 vCPUs (Intel Xeon)."]}}